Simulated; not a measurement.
{"formula": "IrTlPbH6", "space_group": "P3m1", "property": "Bader charges", "method": {"name": "r²SCAN, with Bader's analysis of the density", "program": "our DFT code", "known_error": "In our tests on over 100 crystals, our DFT code's and VASP's mean charges of an element differed by 0.01 e in the median, and by about 0.3 e at most, in perchlorates, where our DFT code's match a calculation with all the electrons."}, "notes": ["A Bader charge is not an oxidation state: in a salt it's usually smaller, and in an alloy it also counts how the atoms share the space.", "Our own script averages the atoms' charges, and gives any maximum of the density on a bond between two like atoms of a non-metal or metalloid to those atoms.", "The values leave out spin–orbit coupling.", "The remaining notes are on the crystal's structure and ground state.", "The gap in r²SCAN is typically 20 to 30% too narrow, by our tests.", "With spin–orbit coupling a gap in r²SCAN is usually too narrow, so it needn't be nearer the real one than the gap without."], "structure": {"cell": {"a": 5.007, "c": 5.516}, "sites": [["Ir", "1a", 0, 0, 0], ["Tl", "1b", "1/3", "2/3", 0.3449], ["Pb", "1c", "2/3", "1/3", 0.8129], ["H", "3d", 0.158, 0.842, 0.8305], ["H", "3d", 0.8466, 0.1534, 0.1848]], "relaxed_in": "r²SCAN", "starting_structure": "a calculated one from the Alexandria database"}, "values": {"mean_charges_e": {"Ir": 0.09, "Tl": 0.63, "Pb": 1.04, "H": -0.29}, "mean_basin_volumes_Å3": {"Ir": 19.5, "Tl": 30.0, "Pb": 26.0, "H": 7.4}}, "ground_state": {"method": "r²SCAN", "program": "our DFT code", "energy_above_hull_meV_per_atom": 0, "magnetic_order": "none"}, "run_times": {"this_property": ["Our DFT code, r²SCAN single point with Bader charges (9 atoms, 448 k-points): 14 s on 4 vCPUs (Intel Xeon)."]}}